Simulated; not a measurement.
{"formula": "Sr6YRh(BO3)6", "space_group": "R-3", "property": "band gap under pressure", "method": {"name": "r²SCAN, from cells of slightly less and more volume with the shape and atoms relaxed, at 0 K", "program": "dft", "known_error": "In our tests of r²SCAN on nine mostly stiff crystals without moments, the gap's dE/d ln V was on average 1.0 eV from the measured one and its dE/dP 7 meV per GPa, though a soft crystal's error per GPa can be many times that."}, "notes": ["The remaining notes are on the crystal's structure and ground state.", "In our tests on compounds of Rh, Ir, Pd, Pt or Au with oxygen or a halogen, the gap in r²SCAN was typically 30 to 50% narrower than HSE06's, which may itself be too wide."], "structure": {"cell": {"a": 12.231, "c": 9.116}, "sites": [["Sr", "18f", 0.0427, 0.4708, 0.3034], ["Y", "3a", 0, 0, 0], ["Rh", "3b", 0, 0, 0.5], ["B", "18f", 0.0562, 0.1928, 0.2408], ["O", "18f", 0.0071, 0.2631, 0.1873], ["O", "18f", 0.0322, 0.8726, 0.1534], ["O", "18f", 0.0419, 0.1631, 0.3895]], "relaxed_in": "r²SCAN", "starting_structure": "a calculated one from the Materials Cloud three-dimensional crystals database, as copied in the data set Massive Atomic Diversity"}, "values": {"gap_slope_with_pressure_meV_per_GPa": 13.6, "gap_slope_with_log_volume_eV": -1.23, "least_direct_gap_slope_with_log_volume_eV": -1.14, "hydrostatic_bulk_modulus_GPa": 90.1}, "ground_state": {"method": "r²SCAN", "program": "dft", "energy_above_hull_meV_per_atom": 0, "band_gap_eV": 2.8, "magnetic_order": "none"}, "notes_on_the_results": {"notes": ["With 2% less and more volume (steps of 0.02 in ln V), and the shape and atoms relaxed, the pressure changes by +1.90 and −1.70 GPa, which is a bulk modulus of 90.1 GPa. Each 1% of volume changes a by 0.41% and c by 0.17%.", "The r²SCAN gap changes by +25 meV when squeezed and by −24 meV when stretched, so dE/d ln V is −1.23 eV and dE/dP is 13.6 meV per GPa.", "The least direct gap changes by +23 meV when squeezed and by −22 meV when stretched, so its dE/d ln V is −1.14 eV and its dE/dP is 12.7 meV per GPa."]}, "run_times": {"this_property": ["r²SCAN relaxation in a fixed cell, 5 runs (32 atoms, 100 k-points): from 11 s (1 step) to 25 s (6 steps) on 16 vCPUs (AMD EPYC), summing to 89 s.", "r²SCAN single point with band energies, 3 runs (32 atoms, 3×3×3 k-mesh): from 7 s (bands at 15 k-points) to 10 s (bands at 29 k-points) on 16 vCPUs (AMD EPYC), summing to 24 s.", "Together these used 30 vCPU-minutes."]}}